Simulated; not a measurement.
{"formula": "RhPd8Ag2", "space_group": "C2/m", "property": "magnetic ground state among collinear orders", "method": {"name": "r²SCAN", "program": "dft", "known_error": "On metals with no moment on V to Ni or in an f shell in our tests, it told rightly whether a magnet has a net moment or is an antiferromagnet in 4 of 7, gave moments to 7 of 18 that have no magnetic order, and made weak magnets' moments several times too large. Its competing phases and elements may have used any of our builds. Put on one zero, their energies agreed within 0.13 meV per atom in nine of ten, but about one magnetic run in fifty ended in another state."}, "notes": ["The moments are spins alone, and a site's is that within a sphere whose radius is about 0.4 of its atom's shortest bond.", "A label such as Pd1 counts that element's sites, in the structure's order.", "r²SCAN can give a metal moments that are too large, or that the real one lacks, and can choose the wrong order."], "caution": "Some of these results are doubtful; see the notes after them.", "values": {"magnetic_order": "ferromagnetic", "kind_of_order_is_decided_in_this_method": true, "net_moment_μB_per_formula_unit": 3.97, "magnetisation_T": 0.28, "site_moments_μB": {"Rh": 1.37, "Pd1": 0.31, "Pd2": 0.33, "Pd3": 0.34, "Pd4": 0.38}, "spin_polarisation_at_fermi_level_percent": -66, "list_of_orders": [{"order": "parallel spins", "energy_meV_per_magnetic_atom": 0}, {"order": "spins opposed in none of the Rh–Rh pairs at 3.93 Å, half at 6.23 Å and 1/4 at 7.37 Å", "energy_meV_per_magnetic_atom": 24}, {"order": "spins opposed in none of the Rh–Rh pairs at 3.93 Å, all at 6.23 Å and half at 7.37 Å", "energy_meV_per_magnetic_atom": 46}, {"order": "spins opposed in none of the Rh–Rh pairs at 3.93 Å, none at 6.23 Å and half at 7.37 Å", "energy_meV_per_magnetic_atom": 63}, {"order": "spins opposed in all of the Rh–Rh pairs at 3.93 Å, none at 6.23 Å and 3/4 at 7.37 Å (0.9 μB on Rh)", "energy_meV_per_magnetic_atom": 122}]}, "structure": {"cell": {"a": 14.221, "b": 3.928, "c": 6.233, "beta": 105.18}, "sites": [["Rh", "2a", 0, 0, 0], ["Pd", "4i", 0.0879, 0, 0.447], ["Pd", "4i", 0.1798, 0, 0.9089], ["Pd", "4i", 0.367, 0, 0.8272], ["Pd", "4i", 0.4559, 0, 0.2729], ["Ag", "4i", 0.2736, 0, 0.3635]], "relaxed_in": "r²SCAN", "starting_structure": "a calculated one from the Alexandria database"}, "ground_state": {"method": "r²SCAN", "program": "dft", "energy_above_hull_meV_per_atom": 39}, "notes_on_the_results": {"notes": ["By their coarse meshes of k-points, the list's energies can be several meV off.", "The polarisation is averaged over about 0.1 eV, and is negative since it favours the minority spin.", "This is the lowest state found from nine collinear starts. The list's distances and energies, per Rh, are from rougher runs with fewer k-points, on the structure relaxed from parallel spins. With the two compared states relaxed and with the full k-points, the best other state of short period (spins opposed in none of the pairs at 3.93 Å, all at 6.23 Å and half at 7.37 Å) lies 46 meV per Rh higher. An order that turns over less often, as with two layers up and two down, or unevenly, as with one spin in four, lies closer to parallel spins, at +23 meV per Rh with the full k-points, but isn't counted as the best other state. The list leaves out further states, from +75 up.", "The ground state leaves out spin–orbit coupling, which is strong on Rh, and can change or remove the moments, and with them the order and any gap."]}}